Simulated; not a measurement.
{"formula": "Ag3TeS3I", "space_group": "R3m", "property": "band gap", "method": {"name": "HSE06, without phonons or spin–orbit coupling, but for the values that name the coupling", "program": "dft", "known_error": "In our tests on 80 compounds of Cu or Ag, HSE06 missed the measured gap by 0.35 eV on average, and was usually too narrow."}, "notes": ["HSE06's band edges were sought on its k-mesh, at points where the ground state's bands lie at or near their edges, and where its own levels pointed to a narrower gap. So a place that symmetry doesn't fix is usually taken from those bands, and is only rough.", "The change that spin–orbit coupling makes to the gap is from HSE06 made self-consistent with it.", "Coordinates of k are in the reciprocal axes of the conventional cell."], "structure": {"cell": {"a": 7.988, "c": 11.318}, "sites": [["Ag", "9b", 0.1247, 0.8753, 0], ["Te", "3a", 0, 0, 0.6659], ["S", "9b", 0.149, 0.851, 0.7735], ["I", "3a", 0, 0, 0.3265]], "relaxed_in": "r²SCAN+rVV10", "starting_structure": "a calculated one, made by putting other elements into a structure from the Materials Project or the Crystallography Open Database and relaxing it with the learned potential PET-OMat"}, "values": {"band_gap_eV": 1.87, "gap_type": "indirect", "valence_top_at": "near k = (0, 0.63, 0.54)", "conduction_bottom_at": "Γ", "least_direct_gap_eV": 1.93, "least_direct_gap_at": "Γ", "band_gap_with_spin_orbit_eV": 1.77, "gap_type_with_spin_orbit": "direct, or nearly so", "least_direct_gap_with_spin_orbit_eV": 1.77}, "ground_state": {"method": "r²SCAN+rVV10", "program": "dft", "energy_above_hull_meV_per_atom": 21, "band_gap_eV": 1.29, "band_gap_with_spin_orbit_eV": 1.22, "magnetic_order": "none"}, "run_times": {"this_property": ["HSE06 single point with band energies, 2 runs (8 atoms): 13 s (3×3×3 k-mesh, bands at 1 k-point) and 23 s (80 k-points, bands at 3 k-points) on 16 vCPUs.", "HSE06+SOC single point with band energies (8 atoms, 3×3×3 k-mesh, bands at 1 k-point): 1.8 min on 16 vCPUs (Intel Xeon).", "Together these used 38 vCPU-minutes."]}}